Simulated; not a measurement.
{"material": "bilayer HfTiTe₄", "family": "van der Waals bilayers", "design": {"layer": "HfTiTe4"}, "joint": "bilayer HfTiTe₄", "method": "Two layers in vacuum, at 0 K, with their atoms and lattice relaxed in r²SCAN+rVV10 (PAW, 500 eV, and 700 eV for the lattice). They are also pressed up to 1.2 Å closer and relaxed again, and the lower minimum is kept. Stiffnesses are those between the layers' centres of mass, with each plane of atoms free to move as a whole, and that for shear is the mean of two directions. The parted layers keep the joint's lattice. Where a crystal has two unlike gaps that alternate, only one is calculated. Band gaps are found on a k-mesh, where any spin–orbit shift is r²SCAN's, and any shift to HSE06 is interpolated from a mesh that may be coarser. Energies and forces have no spin–orbit coupling or dipole correction. No other stacking, magnetic order or charge-density wave is sought.", "check_against_measurements": {"summary": "Against the shear modes of few-layer graphene, hBN and 18 stacks of chalcogenides, measured by Raman scattering or pump and probe, the mean shear stiffness was 38% off in a change between two of them, and it met the check's bar only without Bi₂Te₃ (Zhao et al., 2014), which had been set aside beforehand. It was too low in every case, and by 26 to 62% in the tellurides, among them MnBi₂Te₄ (Bartram et al., 2022), the only magnet or ternary, and one crystal's softer direction was threefold off (Froehlicher et al., 2017). Against breathing modes the normal stiffness was too low in 17 of 20 crystals, and most of its error is from Bi₂Te₃ and MnBi₂Te₄, whose measurements others contradict. The gap was 0.15 Å wider on average than 26 bulk crystals' (Crystallography Open Database), or 0.08 Å without the four whose outermost atoms are pnictogens. The work of separation missed its bar, and at 0.19 J/m² off in a change did no better than predicting none.", "properties": {"shear stiffness": {"bar": "met", "least_change_taken_as_resolved": "40%"}, "normal stiffness": {"bar": "missed, with an error in a change of 76% on all 20 crystals, against a bar of 28%, and 104% for predicting no change", "least_change_taken_as_resolved": "80%"}, "gap between the layers": {"bar": "missed, with an error in a change of 0.33 Å, against a bar of 0.15, and 0.64 for predicting no change", "least_change_taken_as_resolved": "0.35 Å"}}, "failed": {"work of separation": "an error in a change of 0.19 J/m², against a bar of 0.10 and 0.19 for predicting no change"}}, "start": "The layers began as they lie in a library's structure of the crystal, which a learned potential had relaxed. The library doesn't list that structure as measured. Their gap began at 3.42 Å. Once relaxed, they were pressed 1.2 Å closer and relaxed again, which led to the same energy, within 0.002 J/m².", "spins": "The calculation has no spin polarisation.", "k_mesh": [14, 8], "values": {"normal_stiffness_GPa_per_nm": 54.6, "breathing_mode_per_cm": 25.6, "breathing_mode_share_of_rigid_motion": 1.0, "shear_stiffness_GPa_per_nm": 21.3, "shear_modes_per_cm": [16.0, 16.0], "gap_between_outermost_nuclei_angstrom": 3.224, "nearest_atoms": "Te–Te", "nearest_distance_angstrom": 3.95, "work_of_separation_J_per_m2": 0.331, "rigid_pull_angstrom_and_J_per_m2": [[-0.3585, 0.0521], [-0.1785, 0.0109], [0.0015, 0.0], [0.1815, 0.008], [0.3615, 0.0269], [0.5415, 0.0515], [0.7215, 0.0782], [0.9015, 0.1049], [1.0815, 0.1303]], "one_layer_as_it_lies_in_the_joint": {"method": "r²SCAN+rVV10 without spin–orbit coupling", "band_gap_eV": 0}, "bilayer": {"method": "r²SCAN+rVV10 without spin–orbit coupling", "band_gap_eV": 0}}, "structure_before_relaxing": {"lattice_angstrom": [[3.8919, 0.0, 0.0], [0.0, 6.7374, 0.0], [0.0, 0.0, 25.92]], "symbols": ["Ti", "Hf", "Te", "Te", "Te", "Te", "Ti", "Hf", "Te", "Te", "Te", "Te"], "positions_angstrom": [[0.0, 0.0, 9.484], [1.946, 3.369, 9.484], [1.946, 1.066, 11.196], [1.946, 5.671, 7.773], [0.0, 2.193, 7.719], [0.0, 4.544, 11.249], [0.0, 6.729, 16.436], [1.946, 3.36, 16.436], [1.946, 1.058, 18.147], [1.946, 5.663, 14.724], [0.0, 2.185, 14.671], [0.0, 4.536, 18.201]], "layer": [0, 0, 0, 0, 0, 0, 1, 1, 1, 1, 1, 1]}, "structure": {"lattice_angstrom": [[3.8709, 0.0, 0.0], [0.0, 6.7232, 0.0], [0.0, 0.0, 25.92]], "symbols": ["Ti", "Hf", "Te", "Te", "Te", "Te", "Ti", "Hf", "Te", "Te", "Te", "Te"], "positions_angstrom": [[0.0, -0.009, 9.606], [1.935, 3.356, 9.594], [1.935, 1.063, 11.297], [1.935, 5.649, 7.891], [0.0, 2.176, 7.844], [0.0, 4.526, 11.347], [0.0, 6.724, 16.312], [1.935, 3.359, 16.324], [1.935, 1.066, 18.027], [1.935, 5.651, 14.621], [0.0, 2.189, 14.571], [0.0, 4.539, 18.074]], "layer": [0, 0, 0, 0, 0, 0, 1, 1, 1, 1, 1, 1]}, "run_times": ["r²SCAN+rVV10 relaxation of the lattice in the DFT code, 2 runs (12 atoms): 100 to 342 s each on 16 vCPUs (AMD EPYC).", "r²SCAN+rVV10 relaxation (12 atoms): 13 s on 16 vCPUs (AMD EPYC).", "r²SCAN+rVV10 relaxation, 2 runs (6 atoms): 257 to 262 s each on 4 vCPUs (AMD EPYC).", "r²SCAN+rVV10 single points, 6 runs (12 atoms): 112 to 428 s each on 16 vCPUs (AMD EPYC).", "r²SCAN+rVV10 band edges, 2 runs (6 to 12 atoms): 12 to 35 s each on 16 vCPUs (AMD EPYC, Intel Xeon)."]}